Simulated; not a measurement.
{"formula": "SiC", "space_group": "F-43m", "property": "sound speeds, the Debye temperature, and rough estimates of the thermal conductivity", "method": {"name": "Christoffel's equation for sound, starting from the crystal as relaxed in optB88-vdW", "program": "VASP 6.6.1", "run_in": "optB88-vdW", "by_quantity": ["Debye temperature, longitudinal speed of sound, transverse speed of sound: optB88-vdW, from the elastic constants"], "in_general": "The elastic constants, from strained cells in the ground state's own method, give the speeds and the Debye temperature. Cahill's model gives the conductivity of a glass, and Slack's formula a rough one for the crystal, with no scattering calculated and the anharmonicity guessed from Poisson's ratio. In our test on 51 measured crystals, with r²SCAN's elastic constants, Slack's was typically off by a factor of 2.6, either way. The ground state's own program gives the stresses. Our own scripts fit the elastic constants to them, and apply the published formulas."}, "structure": {"cell": {"a": 4.381}, "sites": [["Si", "4a", 0, 0, 0], ["C", "4c", 0.25, 0.25, 0.25]], "relaxed_in": "optB88-vdW", "starting_structure": "a measured one from the Crystallography Open Database"}, "values": {"longitudinal_sound_speed_of_a_polycrystal_in_km/s": 12.11, "shear_sound_speed_of_a_polycrystal_in_km/s": 7.74, "Debye_mean_of_the_sound_speeds_in_km/s": 8.43, "highest_sound_speed_in_any_direction_in_km/s": 13.0, "lowest_sound_speed_in_any_direction_in_km/s": 6.44, "acoustic_impedance_of_a_polycrystal_in_MRayl": 38.3, "Debye_temperature_from_the_elastic_constants_in_K": 1146, "least_lattice_thermal_conductivity_at_300_K_by_Cahill's_model_in_W/(m_K)": 1.71, "lattice_thermal_conductivity_at_300_K_by_Slack's_formula_in_W/(m_K)": 369.1}, "notes_on_the_results": {"notes": ["Sound, from the elastic constants by VASP's optB88-vdW: in a polycrystal 12.11 km/s lengthwise and 7.74 in shear, from a bulk modulus of 211 GPa, a shear modulus of 190 GPa and a density of 3.17 g/cm³. Its acoustic impedance is 38.3 MRayl.", "The three waves' speeds in km/s are 11.04, 8.76 and 8.76 along a. Over all directions they range from 6.44 to 13.00.", "Debye temperature: 1146 K, from a mean speed of 8.43 km/s, which is over the single crystal's directions and weights the slowest waves most.", "Cahill's model gives 1.71 W/(m K) at 300 K for the conductivity that its lattice would have as a glass, which is roughly the least that it could have.", "Slack's formula gives 370 W/(m K) at 300 K, for 2 atoms in the primitive cell and a Grüneisen parameter of 1.12, which is only guessed from Poisson's ratio, 0.15. No scattering of phonons was calculated."]}, "run_times": {"this_calculation": ["The learned potential PET-OMat, finite-difference Hessian to precondition DFT's relaxation, 2 runs (2 atoms): 11 s each on 4 vCPUs (AMD EPYC).", "VASP, optB88-vdW relaxation in a fixed cell for the elastic constants, 2 runs (2 atoms, 10×10×10 k-mesh, 2 steps): 26 to 32 s each on 16 vCPUs.", "Together these used 17 vCPU-minutes."]}}